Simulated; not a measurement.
{"formula": "Nb3Sn", "space_group": "Pm-3n", "property": "relaxed structure and ground state", "method": {"name": "rVV10", "program": "VASP 6.6.1", "in_general": "The crystal is relaxed with density functional theory in VASP, a plane-wave PAW code, using rVV10, a nonlocal van der Waals functional, with spin. DFT starts from a learned potential's guess (PET-MAD or PET-OMat) where that lies near the starting structure, and from the starting structure too where the guess goes far. A few collinear magnetic orders are tried wherever a moment survives, and the relaxation keeps the starting symmetry unless such an order lowers it. All this is at 0 K, for perfectly ordered crystals, without zero-point energy, spin–orbit coupling or a Hubbard U. VASP gives the energies, forces and stresses, and our own optimiser moves the atoms and the cell, with the stress corrected for the finite cutoff."}, "structure": {"cell": {"a": 5.353}, "sites": [["Nb", "6c", 0.25, 0, 0.5], ["Sn", "2a", 0, 0, 0]], "relaxed_in": "rVV10", "starting_structure": "a measured one from the Crystallography Open Database", "before_relaxation": {"space_group": "Pm-3n", "cell": {"a": 5.289}, "sites": [["Nb", "6c", 0.25, 0, 0.5], ["Sn", "2a", 0, 0, 0]]}}, "values": {"volume_Å3_per_atom": 19.17, "density_g_per_cm3": 8.61, "formation_energy_eV_per_atom": -0.128, "band_gap_eV": 0.0, "magnetic_order": "none"}, "measured": ["Measured at an unlisted temperature: a = 5.289 Å (Transactions of the Metallurgical Society of AIME 230, 1494, 1964; COD 1523423). The relaxed volume is 3.7% larger."], "notes_on_the_results": {"notes": ["Relaxed Nb₃Sn: space group Pm-3n, 8 atoms in the primitive cell, 19.17 Å³ per atom, 8.61 g/cm³", "Neighbours: Nb has 10 Nb (2 at 2.68 and 8 at 3.28 Å) and 4 Sn at 2.99 Å. Sn has 12 Nb at 2.99 Å [icosahedron].", "Formation energy: −0.128 eV per atom, from bcc Nb (space group Im-3m) and grey Sn (space group Fd-3m).", "Magnetism: no moments. No lower state came from starting with parallel or opposed spins.", "Band gap (rVV10): none, so it is a metal. The density of states at the Fermi level, averaged over about 0.1 eV, is 1.94 per eV per atom."]}, "run_times": {"this_calculation": ["The learned potential PET-MAD, first guess at the structure, which DFT may not use (8 atoms): 15 s on 4 vCPUs (AMD EPYC).", "VASP, rVV10 single point, 6 runs (8 atoms): from 47 s (256 k-points, light settings) to 2.4 min (256 k-points, spin-polarised, light settings) on 16 vCPUs, summing to 8.7 min.", "VASP, rVV10 single point, 3 runs (16 atoms, 128 k-points, spin-polarised, light settings): 3.3 to 7.4 min each on 32 vCPUs (AMD EPYC), summing to 15 min.", "The learned potential PET-OMat, finite-difference Hessian to precondition DFT's relaxation (8 atoms): 10 s on 4 vCPUs (Intel Xeon).", "VASP, rVV10 relaxation (8 atoms, 128 k-points, 3 steps): 2.3 min on 16 vCPUs (Intel Xeon).", "VASP, rVV10 single point with band energies (8 atoms, 500 k-points, bands at 48 k-points): 2.4 min on 16 vCPUs (AMD EPYC).", "Together these used 12 vCPU-hours."]}}